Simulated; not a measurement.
{"material": "Ni(001) on TaN(11−20) (ε-TaN structure)", "family": "metal films on conducting carbides and nitrides", "design": {"metal": "Ni(001)", "substrate": "epsilon-TaN(11-20)"}, "interface": "Ni(001) on TaN(11−20) (ε-TaN structure)", "metal_structure": "fcc", "model": "A clean film on a clean face, at 0 K. It is strained to a common cell with at least six of its atoms to a layer, and never to a smaller one or a multiple of that, even where the two lattices match, so it usually meets the face at many different sites. The work of adhesion is the work to part them, or twice the metal's surface energy if that is less. The contact angle follows from it by the Young–Dupré equation.", "method": "r²SCAN+rVV10 with PAW at 450 eV, in the DFT code. The learned potential PET-MAD searched for the face's reconstruction and the film's placing, and DFT relaxed the lowest that it found, with the ceramic's lower half held and the film's outer layers rigid. There is no dipole correction. Each material's crystal and surface energy, and an insulator's band edges, were calculated once beforehand, and aren't among this design's timed runs.", "check_against_measurements": {"summary": "The work of adhesion was compared with published wetting, mostly read at second hand (Samsonov 1980, Xiao 1996, Nicholas 1998, Frage 2002, and others). Nearly all is of liquid drops, whose works were divided by 0.78, the median ratio of the liquids' measured tensions to the calculated surface energies. Only six pairs on these crystals were scored, too few for a verdict. Changes between Ag, Cu, Co and Ni on TiN were 0.89 J/m² off, against 1.68 for predicting none. The one change of substrate was 2.7 J/m² off, against a single doubtful angle for Co on ZrN, so the least change is supported only for a change of metal. On TiN and TiC, Ag, Cu, Co and Sn came out 0.5 to 1.2 J/m² too high. Pairs that reacted in the laboratory or were disputed were left out, though some are allowed here, such as Co on TiC. The angle was not scored, and the height is unchecked. Those six are all on the rock salt structure. Two that were found later, Cu on Mo₂C and Ag on Ti₂SnC, were missed by 0.1 and 0.2 J/m². The second was calculated to wet fully, so its value is just twice silver's surface energy. The other structures are unchecked, as are films of Sb, Bi and compounds.", "properties": {"work of adhesion": {"bar": "missed, with an error in a change of 1.30 J/m² where at most 0.45 was allowed, on 4 independent changes where 8 were needed", "least_change_taken_as_resolved": "1.5 J/m²"}}}, "warnings": ["The pair was screened for reactions by a potential with no spin, which can miss this metal's."], "work_of_adhesion_J_per_m2": 3.09, "work_to_part_J_per_m2": 3.09, "work_to_part_before_sides_relax_J_per_m2": 3.3, "work_to_part_by_PET_MAD_J_per_m2": 2.66, "given_back_as_sides_relax_J_per_m2": {"film": 0.15, "ceramic": 0.06}, "contact_angle_degrees": 87, "metal_surface_energy_J_per_m2": 2.91, "ceramic_surface_energy_mean_of_both_faces_J_per_m2": 2.79, "first_layer_above_highest_ceramic_atom_angstrom": 1.77, "first_layer_to_nearest_ceramic_atom": {"Ni–Ta": {"least_angstrom": 2.64, "mean_angstrom": 2.76, "film_atoms": 13, "film_atoms_near_the_least": 12, "near_means_within_angstrom": 0.35}, "Ni–N": {"least_angstrom": 1.87, "mean_angstrom": 2.13, "film_atoms": 13, "film_atoms_near_the_least": 9, "near_means_within_angstrom": 0.35}}, "in_the_top_angstrom_of_a_cell_of_the_bare_face": "3 N and 3 Ta", "area_angstrom2": 78.3, "film_principal_strains": [0.017, -0.0141], "angle_as_laid_between_film_shortest_in_plane_bond_and_face_shortest_repeat_degrees": 34.5, "k_mesh": [3, 3, 1], "crystals": ["TaN is indexed in P-62m, with a = 5.189 Å, c = 2.904 Å, as DFT relaxed it. It started from the Crystallography Open Database's entry 2106407, which PET-MAD relaxed first."], "structure_relaxed_by_PET_MAD": {"cell_angstrom": [[0.0, 8.713, 0.0], [-8.988, 0.0, 0.0], [0.0, 0.0, 27.137]], "elements": ["Ta", "Ta", "Ta", "Ta", "Ta", "Ta", "Ta", "Ta", "Ta", "N", "N", "N", "N", "N", "N", "N", "N", "N", "Ta", "Ta", "Ta", "Ta", "Ta", "Ta", "Ta", "Ta", "Ta", "N", "N", "N", "N", "N", "N", "N", "N", "N", "Ta", "Ta", "Ta", "Ta", "Ta", "Ta", "Ta", "Ta", "Ta", "N", "N", "N", "N", "N", "N", "N", "N", "N", "Ta", "Ta", "Ta", "Ta", "Ta", "Ta", "Ta", "Ta", "Ta", "N", "N", "N", "N", "N", "N", "N", "N", "N", "Ni", "Ni", "Ni", "Ni", "Ni", "Ni", "Ni", "Ni", "Ni", "Ni", "Ni", "Ni", "Ni", "Ni", "Ni", "Ni", "Ni", "Ni", "Ni", "Ni", "Ni", "Ni", "Ni", "Ni", "Ni", "Ni", "Ni", "Ni", "Ni", "Ni", "Ni", "Ni", "Ni", "Ni", "Ni", "Ni", "Ni", "Ni", "Ni", "Ni", "Ni", "Ni", "Ni", "Ni", "Ni", "Ni", "Ni", "Ni", "Ni", "Ni", "Ni", "Ni"], "positions_angstrom": [[-2.825, 1.452, 6.363], [-2.825, 4.356, 6.363], [-2.825, 7.26, 6.363], [-0.002, 0.0, 6.491], [-0.002, 2.905, 6.491], [-0.002, 5.809, 6.491], [-6.167, 1.452, 6.363], [-6.167, 4.356, 6.363], [-6.167, 7.26, 6.363], [-4.496, 8.713, 6.464], [-4.496, 2.904, 6.464], [-4.496, 5.808, 6.464], [-7.264, 8.712, 5.5], [-7.264, 2.904, 5.5], [-7.264, 5.808, 5.5], [-1.728, 0.0, 5.5], [-1.728, 2.904, 5.5], [-1.728, 5.809, 5.5], [-7.449, 1.452, 8.846], [-7.449, 4.356, 8.846], [-7.449, 7.26, 8.846], [-4.494, 8.713, 8.682], [-4.494, 2.904, 8.682], [-4.494, 5.808, 8.682], [-1.54, 1.452, 8.845], [-1.54, 4.356, 8.845], [-1.54, 7.26, 8.845], [-0.0, 8.712, 9.249], [-0.0, 2.904, 9.249], [-0.0, 5.808, 9.249], [-2.729, 0.0, 9.819], [-2.729, 2.904, 9.819], [-2.729, 5.808, 9.819], [-6.259, 0.0, 9.819], [-6.259, 2.904, 9.819], [-6.259, 5.808, 9.819], [-2.989, 1.454, 11.403], [-2.996, 4.356, 11.402], [-2.993, 7.261, 11.401], [-0.003, 0.003, 11.338], [-0.009, 2.905, 11.342], [-0.016, 5.807, 11.338], [-6.004, 1.455, 11.401], [-6.01, 4.358, 11.402], [-6.007, 7.264, 11.399], [-4.49, 0.002, 12.228], [-4.499, 2.904, 12.225], [-4.508, 5.806, 12.229], [-7.26, 0.008, 12.369], [-7.267, 2.902, 12.366], [-7.279, 5.809, 12.362], [-1.724, 0.0, 12.367], [-1.735, 2.908, 12.37], [-1.743, 5.801, 12.374], [-7.467, 1.459, 13.963], [-7.488, 4.37, 13.957], [-7.475, 7.274, 13.948], [-4.48, 1.454, 13.989], [-4.524, 4.357, 13.989], [-4.502, 7.263, 13.982], [-1.516, 1.443, 13.959], [-1.536, 4.354, 13.967], [-1.53, 7.252, 13.952], [0.017, -0.008, 14.574], [-0.007, 2.906, 14.537], [-0.032, 5.821, 14.576], [-2.985, -0.05, 14.663], [-3.013, 2.887, 14.675], [-3.079, 5.78, 14.675], [-5.926, 0.033, 14.67], [-5.991, 2.927, 14.67], [-6.02, 5.864, 14.66], [-3.986, 14.324, 16.356], [-5.037, 8.912, 16.356], [-6.224, 6.753, 16.336], [-5.576, 12.238, 16.406], [-6.972, 10.294, 16.569], [-8.414, 8.344, 16.346], [-9.592, 6.18, 16.345], [-7.614, 13.569, 16.581], [-9.006, 11.617, 16.396], [-10.398, 9.664, 16.579], [-2.8, 7.766, 16.337], [-11.04, 12.942, 16.563], [-3.448, 11.001, 16.408], [-2.416, 5.975, 18.15], [-3.182, 9.285, 18.164], [-4.512, 7.263, 18.144], [-3.836, 12.641, 18.182], [-5.188, 10.598, 18.181], [-6.608, 8.549, 18.151], [-7.966, 6.615, 18.162], [-5.841, 13.952, 18.164], [-7.274, 11.947, 18.226], [-8.667, 9.939, 18.208], [-10.045, 7.908, 18.161], [-9.348, 13.299, 18.207], [-10.739, 11.292, 18.224], [-4.167, 14.299, 19.904], [-4.858, 8.938, 19.904], [-6.241, 6.927, 19.904], [-5.55, 12.289, 19.904], [-6.932, 10.278, 19.904], [-8.315, 8.267, 19.904], [-9.698, 6.257, 19.904], [-7.624, 13.629, 19.904], [-9.006, 11.618, 19.904], [-10.389, 9.608, 19.904], [-2.784, 7.597, 19.904], [-11.08, 12.959, 19.904], [-3.476, 10.948, 19.904], [-2.438, 5.922, 21.637], [-3.13, 9.273, 21.637], [-4.513, 7.262, 21.637], [-3.821, 12.624, 21.637], [-5.204, 10.613, 21.637], [-6.587, 8.602, 21.637], [-7.969, 6.592, 21.637], [-5.895, 13.964, 21.637], [-7.278, 11.954, 21.637], [-8.661, 9.943, 21.637], [-10.043, 7.932, 21.637], [-9.352, 13.294, 21.637], [-10.735, 11.283, 21.637]]}, "structure_relaxed_by_DFT": {"cell_angstrom": [[0.0, 8.713, 0.0], [-8.988, 0.0, 0.0], [0.0, 0.0, 27.137]], "elements": ["Ta", "Ta", "Ta", "Ta", "Ta", "Ta", "Ta", "Ta", "Ta", "N", "N", "N", "N", "N", "N", "N", "N", "N", "Ta", "Ta", "Ta", "Ta", "Ta", "Ta", "Ta", "Ta", "Ta", "N", "N", "N", "N", "N", "N", "N", "N", "N", "Ta", "Ta", "Ta", "Ta", "Ta", "Ta", "Ta", "Ta", "Ta", "N", "N", "N", "N", "N", "N", "N", "N", "N", "Ta", "Ta", "Ta", "Ta", "Ta", "Ta", "Ta", "Ta", "Ta", "N", "N", "N", "N", "N", "N", "N", "N", "N", "Ni", "Ni", "Ni", "Ni", "Ni", "Ni", "Ni", "Ni", "Ni", "Ni", "Ni", "Ni", "Ni", "Ni", "Ni", "Ni", "Ni", "Ni", "Ni", "Ni", "Ni", "Ni", "Ni", "Ni", "Ni", "Ni", "Ni", "Ni", "Ni", "Ni", "Ni", "Ni", "Ni", "Ni", "Ni", "Ni", "Ni", "Ni", "Ni", "Ni", "Ni", "Ni", "Ni", "Ni", "Ni", "Ni", "Ni", "Ni", "Ni", "Ni", "Ni", "Ni"], "positions_angstrom": [[-2.825, 1.452, 6.363], [-2.825, 4.356, 6.363], [-2.825, 7.26, 6.363], [-0.002, 0.0, 6.491], [-0.002, 2.905, 6.491], [-0.002, 5.809, 6.491], [-6.167, 1.452, 6.363], [-6.167, 4.356, 6.363], [-6.167, 7.26, 6.363], [-4.496, 8.713, 6.464], [-4.496, 2.904, 6.464], [-4.496, 5.808, 6.464], [-7.264, 8.712, 5.5], [-7.264, 2.904, 5.5], [-7.264, 5.808, 5.5], [-1.728, 0.0, 5.5], [-1.728, 2.904, 5.5], [-1.728, 5.809, 5.5], [-7.449, 1.452, 8.846], [-7.449, 4.356, 8.846], [-7.449, 7.26, 8.846], [-4.494, 8.713, 8.682], [-4.494, 2.904, 8.682], [-4.494, 5.808, 8.682], [-1.54, 1.452, 8.845], [-1.54, 4.356, 8.845], [-1.54, 7.26, 8.845], [-0.0, 8.712, 9.249], [-0.0, 2.904, 9.249], [-0.0, 5.808, 9.249], [-2.729, 0.0, 9.819], [-2.729, 2.904, 9.819], [-2.729, 5.808, 9.819], [-6.259, 0.0, 9.819], [-6.259, 2.904, 9.819], [-6.259, 5.808, 9.819], [-2.995, 1.452, 11.401], [-2.998, 4.356, 11.4], [-2.998, 7.261, 11.395], [0.004, 0.001, 11.331], [-0.002, 2.904, 11.334], [-0.007, 5.807, 11.332], [-5.992, 1.453, 11.4], [-5.995, 4.357, 11.401], [-5.992, 7.261, 11.395], [-4.488, -0.001, 12.209], [-4.495, 2.905, 12.203], [-4.502, 5.81, 12.209], [-7.244, 0.003, 12.357], [-7.251, 2.906, 12.354], [-7.259, 5.808, 12.35], [-1.732, 0.002, 12.351], [-1.74, 2.904, 12.355], [-1.747, 5.806, 12.358], [-7.459, 1.458, 13.954], [-7.472, 4.368, 13.953], [-7.464, 7.274, 13.931], [-4.483, 1.454, 13.96], [-4.509, 4.355, 13.96], [-4.496, 7.261, 13.961], [-1.519, 1.441, 13.953], [-1.532, 4.351, 13.955], [-1.528, 7.248, 13.932], [0.025, -0.012, 14.534], [-0.002, 2.905, 14.492], [-0.029, 5.82, 14.536], [-2.98, -0.06, 14.627], [-3.014, 2.882, 14.633], [-3.07, 5.779, 14.639], [-5.922, 0.03, 14.637], [-5.979, 2.928, 14.63], [-6.011, 5.87, 14.627], [-4.005, 14.32, 16.349], [-5.002, 8.917, 16.35], [-6.213, 6.78, 16.323], [-5.57, 12.246, 16.388], [-6.948, 10.287, 16.543], [-8.389, 8.33, 16.343], [-9.605, 6.194, 16.344], [-7.604, 13.589, 16.563], [-8.997, 11.618, 16.363], [-10.392, 9.647, 16.564], [-2.793, 7.742, 16.323], [-11.048, 12.949, 16.54], [-3.438, 10.989, 16.39], [-2.409, 5.967, 18.126], [-3.169, 9.281, 18.138], [-4.504, 7.262, 18.126], [-3.831, 12.633, 18.153], [-5.178, 10.603, 18.154], [-6.6, 8.555, 18.127], [-7.961, 6.615, 18.14], [-5.84, 13.955, 18.138], [-7.273, 11.948, 18.185], [-8.653, 9.945, 18.17], [-10.034, 7.908, 18.14], [-9.344, 13.291, 18.17], [-10.724, 11.289, 18.184], [-4.159, 14.299, 19.892], [-4.851, 8.937, 19.892], [-6.233, 6.926, 19.892], [-5.542, 12.288, 19.892], [-6.925, 10.278, 19.892], [-8.307, 8.267, 19.892], [-9.69, 6.256, 19.892], [-7.616, 13.629, 19.892], [-8.999, 11.618, 19.892], [-10.381, 9.607, 19.892], [-2.776, 7.597, 19.892], [-11.073, 12.958, 19.892], [-3.468, 10.948, 19.892], [-2.431, 5.921, 21.625], [-3.122, 9.272, 21.625], [-4.505, 7.262, 21.625], [-3.814, 12.623, 21.625], [-5.196, 10.613, 21.625], [-6.579, 8.602, 21.625], [-7.962, 6.592, 21.625], [-5.888, 13.964, 21.625], [-7.27, 11.953, 21.625], [-8.653, 9.942, 21.625], [-10.036, 7.932, 21.625], [-9.344, 13.294, 21.625], [-10.727, 11.283, 21.625]]}, "run_times": ["search of a film's placings with PET-MAD (124 atoms): 92 s on 16 vCPUs (AMD EPYC).", "r²SCAN+rVV10 relaxation of a slab (124 atoms): 341 s on 60 vCPUs (AMD EPYC).", "r²SCAN+rVV10 relaxation of a slab, 4 runs (52 to 72 atoms): 159 to 938 s each on 16 vCPUs (AMD EPYC, Intel Xeon)."]}